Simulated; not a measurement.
{"formula": "KBaUO4", "space_group": "I4mm", "property": "orbital make-up of the electronic states", "method": {"name": "r²SCAN+U (U = 1 eV on uranium), with Löwdin's projections of the states", "program": "dft", "known_error": "We haven't tested it with a U on an f shell, and without a U another choice of orbitals often changes a share by 10 to 60% of itself, and typically moves a centre by 0.1 eV, or by 0.3 for an early metal's d and 0.7 for a metal's p."}, "notes": ["The DFT code projects the states on free atoms' orbitals, made orthogonal by Löwdin's method, and our own script averages over energy, so counts and shares are approximate.", "A shell's centre is the mean energy of the middle 80% of its filled states, over all its element's atoms, and its marks are the means around their 10% and 90% points. Its count includes its share of the bonds, so a formally empty shell has one too.", "What a shell has below the lowest energy that is counted, as in the 2s bands of N, O and F, is left out, so its count can be short.", "Energies are from the valence-band top, and states are counted down to −12 eV, or −17 for K 3p and Ba 5p. A shell may have gaps between its marks, so its centre is a mean and needn't be a level. Weight in a distant band can pull a mark far out, and the centre too.", "The U lowers the filled states of the shell that it acts on and raises the empty ones, so these figures depend on its size.", "In reality the 5f states of U are much changed by spin–orbit coupling and by correlation, which are left out, so their figures are only a rough guide.", "The shares of the highest filled and the lowest empty state are means over any states that are degenerate with them. Those within 0.3 eV can differ, since a flatter band nearby can outweigh that state.", "The rest of the states lies in shells that aren't named, such as most elements' outer s, or in no orbital, as between the atoms. Most metals' empty p shells aren't projected on, so their neighbours' counts and shares take in part of that weight.", "The empty d shell of Ba is projected on for the shares, and not for the counts.", "The d shells of Ba and U are wide enough to take in part of the neighbours' states, so their weight in the filled states can be too high.", "These states are calculated without spin–orbit coupling, which would split Ba 5p.", "The remaining notes are on the crystal's structure and ground state.", "The ground state's moments on uranium are the spins alone, without the orbital moments that spin–orbit coupling brings. The real moments on uranium, and their order, may be quite different, or they may vanish.", "In our tests on UO₂, CeO₂ and CeF₃, the gap in r²SCAN+U was about 1 to 3 eV too narrow (against the measured gaps in Chen and Kaltsoyannis, J. Phys. Chem. C 126, 11426, 2022; Lukens et al., Chemical Science, 2023; and Itoh et al., Journal of Luminescence, 2009).", "With spin–orbit coupling a gap in r²SCAN+U is usually too narrow, so it needn't be nearer the real one than the gap without.", "r²SCAN+U can choose the wrong magnetic order, or give one to a crystal that really has none."], "caution": "The crystal's structure or ground state is in some doubt; see the notes after the results.", "structure": {"cell": {"a": 4.391, "c": 13.302}, "sites": [["K", "2a", 0, 0, 0], ["Ba", "2a", 0, 0, 0.2983], ["U", "2a", 0, 0, 0.645], ["O", "2a", 0, 0, 0.4913], ["O", "2a", 0, 0, 0.801], ["O", "4b", 0, 0.5, 0.1559]], "relaxed_in": "r²SCAN+U (U = 1 eV on uranium)", "starting_structure": "a calculated one from the Alexandria database"}, "values": {"filled_shells": {"K 3p": {"electrons_per_atom": 6.0, "centre_eV": -13.55, "lower_mark_eV": -13.6, "upper_mark_eV": -13.5}, "Ba 5p": {"electrons_per_atom": 5.9, "centre_eV": -12.35, "lower_mark_eV": -12.5, "upper_mark_eV": -11.8}, "U 6d": {"electrons_per_atom": 1.6, "centre_eV": -3.95, "lower_mark_eV": -4.7, "upper_mark_eV": -2.9}, "U 5f": {"electrons_per_atom": 2.6, "centre_eV": -1.59, "lower_mark_eV": -3.5, "upper_mark_eV": 0.0}, "O 2p": {"electrons_per_atom": 4.8, "centre_eV": -2.91, "lower_mark_eV": -4.3, "upper_mark_eV": -1.7}}, "shares_within_0.3_eV_of_the_valence_band_top_percent": {"U 5f": 99}, "shares_within_0.3_eV_of_the_conduction_band_bottom_percent": {"U 5f": 89, "O 2p": 4, "Ba 5d": 3, "U 6d": 1, "the rest": 3}, "shares_of_the_highest_filled_state_percent": {"U 5f": 99}, "shares_of_the_lowest_empty_state_percent": {"U 5f": 90, "Ba 5d": 5, "O 2p": 2, "the rest": 3}}, "ground_state": {"method": "r²SCAN+U", "program": "dft", "energy_above_hull_meV_per_atom": 0, "magnetic_order": "antiferromagnetic"}, "notes_on_the_results": {"notes": ["The highest energy at which K 3p holds most of the states is −13.39 eV, and the next band begins 0.80 eV above that. The highest energy at which Ba 5p holds most of the states is −11.99 eV, and the next band begins 6.70 eV above that.", "The remaining notes are on the crystal's structure and ground state.", "The electrons with a U may settle in several states, and this is the lowest that a search found in this cell."]}, "run_times": {"this_property": ["r²SCAN+U single point with density of states, 2 runs (14 atoms, 100 k-points, 900-point k-mesh for the density of states, spin-polarised): 96 s to 1.9 min each on 16 vCPUs (Intel Xeon).", "Of these, the runs added for the analysis of the shells (methods run: r²SCAN+U) used 31 vCPU-minutes.", "Of these, the runs added for the analysis of the band edges (methods run: r²SCAN+U) used 26 vCPU-minutes.", "A calculation may also rest on runs that weren't added for it."]}}